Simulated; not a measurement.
{"step": "PFO* → PO* + F*", "face": "Rh(100)", "about": "Part of a network of reactions for the thermal atomic layer deposition of Rh on itself. The slab was cut from the crystal at rev-vdW-DF2's lattice (a = 3.811 Å), and is 7.6 Å thick, with its lowest 60% of atoms held. In rev-vdW-DF2 its surface energy is 14% above that of the lowest face that was tried, (111). In rev-vdW-DF2's tests of this slab with Cl, CO and an adatom, a finer k-mesh than the energies' moved an energy of adsorption by up to 0.01 eV (0.6%), a wider cell (where the site was the same) by 0.007 eV (0.4%), and more held layers by 0.02 eV (1.1%), where the percentages are of those energies' mean size.", "method": "Plane-wave PAW DFT in our DFT code. rev-vdW-DF2 made the structures and vibrations, from starts that learned potentials proposed, and r²SCAN+rVV10, optB88-vdW and RPBE are single points on those structures. optB88-vdW is close kin to rev-vdW-DF2, so their agreement shows little, and RPBE has no dispersion, so it binds large fragments too weakly. A star marks what is adsorbed. Each fragment is alone in its cell on a clean face, where a film that grows is crowded and rough. Energies are electronic, with no zero-point energy unless they say so. The slab is Rh80, with its lowest 48 atoms held, in a cell of 1.16 nm² by 25 Å, with a dipole correction. Its k-mesh is 2×2 shifted for structures and 3×3 for energies, which are extrapolated from a Gaussian smearing of 0.2 eV. Each energy had a search for lower electronic states. rev-vdW-DF2's also tested for a magnet, and the other methods have spin only where it found one. Wavenumbers are with the slab held still, so by the reduced mass the stretch of a bond to one of its atoms is too low, by up to about half where that atom is much the lighter. Reactants and products are each at their lowest found, and apart, from runs that aren't among those timed here. Atoms count as bonded within 1.22 times the sum of their covalent radii plus 0.1 Å, and hollows of different stacking aren't told apart.", "search": "The learned potential PET-MAD began 18 scans and 40 guesses with the bonds half made, and refined the lowest, which it also tried at 24 other places. Another learned potential climbed from 32 copies of the lowest tops. DFT tried 2 of the lowest paths, and a lower one may exist. Moves between sites and conformers are taken to be faster than the step. One calculator jumped between all these structures, which is the likely cause of any warning on its trajectory's energy.", "known_errors": ["Against 15 barriers of small molecules on Ru, Rh, Ir and NiAl, derived from measurements (three are those of functionals that match molecular beams, one of them RPBE), the mean absolute error was 0.41 eV (46% of the mean size) in rev-vdW-DF2, 0.50 (55%) in r²SCAN+rVV10, 0.35 (39%) in optB88-vdW and 0.16 (18%) in RPBE. On average rev-vdW-DF2 put the 7 from the gas 0.56 eV (77%) too low, the 5 splittings on the surface 0.29 eV (31%) too low and the 3 recombinations 0.28 eV (22%) too high. In rev-vdW-DF2, 29 differences between them of over 0.2 eV (0.87 on average) were 58% off, and 86% had the right sign. So rev-vdW-DF2 missed our pass mark (0.2 eV and 25%, with differences under 50% off and 85% right in sign). RPBE met it. Trends between faces are barely tested. No measured case had a halogen, a precursor or a large ligand, or was on Mo or a silicide.", "A random 162 steps were searched again on PET-MAD alone, about three times as hard and from another seed. In rev-vdW-DF2 its top was over 0.1 eV lower (about 14% of a typical barrier) in 24, and that much higher in 11. Only 10 of the lower ones were converged saddles that lead to the products, and those were at most 0.5 eV lower.", "As a test of the program alone, VASP made r²SCAN+rVV10 single points on the same structures for 1099 steps of smaller fragments without spin. Its barriers differed from our DFT code's by a mean 0.004 eV (0.6% of their mean size), and by at most 0.03."], "outcome": "The top is a saddle that was converged on DFT's forces, with a negative curvature along its mode. DFT relaxations from its two sides gave the structures before and after it. Those could stop at 0.05 eV/Å, so either may be a shelf and no true minimum.", "top_above_the_reactants_eV": {"rev-vdW-DF2": 1.04, "r²SCAN+rVV10": 1.15, "optB88-vdW": 0.97, "RPBE": 0.94, "range": "0.21 eV, 20% of their mean size (0.18 eV without RPBE)"}, "reaction_energy_eV": {"rev-vdW-DF2": 0.06, "r²SCAN+rVV10": 0.02, "optB88-vdW": 0.05, "RPBE": -0.08, "range": "0.14 eV, of values near zero (0.04 eV without RPBE)", "signs": "differ, but only by RPBE's"}, "rates": {"about": "By transition-state theory, at kT/h over the highest in free energy of the top and the two sides, with no tunnelling, diffusion or count of equivalent paths. Where two fragments meet, a constant is per site, and is to be multiplied by both coverages. The adsorbate's atoms vibrate harmonically on a rigid slab, with imaginary modes and those under 50 cm⁻¹ raised to that, which understates the entropy of what is loosely bound.", "°C": [200, 300, 400], "forward": {"rev-vdW-DF2_zero_point_change_to_the_top_eV": -0.04, "rev-vdW-DF2_prefactor_over_the_top_at_300_°C_per_s": "1.7e+13", "log10_rate_constant_per_s": {"rev-vdW-DF2": [2.4, 4.4, 5.7], "r²SCAN+rVV10": [1.3, 3.4, 4.9], "optB88-vdW": [3.2, 5.0, 6.3], "RPBE": [3.6, 5.3, 6.5], "range": [2.3, 1.9, 1.6], "range_without_RPBE": [1.9, 1.6, 1.4]}}, "backward": {"rev-vdW-DF2_zero_point_change_to_the_top_eV": -0.01, "rev-vdW-DF2_prefactor_over_the_top_at_300_°C_per_s": "4.1e+12", "log10_rate_constant_per_s": {"rev-vdW-DF2": [2.2, 4.0, 5.3], "r²SCAN+rVV10": [0.6, 2.7, 4.2], "optB88-vdW": [2.9, 4.6, 5.8], "RPBE": [1.8, 3.7, 5.0], "range": [2.3, 1.9, 1.6], "range_without_RPBE": [2.3, 1.9, 1.6]}}}, "in_rev-vdW-DF2": {"apart": {"PFO*": "O to 2 Rh; P to 4 Rh", "F*": "F to 2 Rh", "PO*": "P to 4 Rh"}, "along_the_path": {"before": {"eV_against_the_top_on_the_structures_mesh": -1.04, "parting_P2–F3_Å": 1.59, "bonded": "O to 2 Rh; P to 4 Rh"}, "top": {"eV_against_the_top_on_the_structures_mesh": 0.0, "parting_P2–F3_Å": 2.24, "bonded": "P to 2 Rh; F to 2 Rh"}, "after": {"eV_against_the_top_on_the_structures_mesh": -0.95, "parting_P2–F3_Å": 4.12, "bonded": "P to 4 Rh; F to 2 Rh"}}, "at_the_top": {"bonds_to_the_slab_Å": {"P2–Rh(s)": [2.21, 2.21], "F3–Rh(s)": [2.21, 2.21]}, "own_bonds_Å": {"O1–P2": 1.48}, "bader_charge_e": -0.38, "bader_charges_e": {"O1": -1.27, "P2": 1.52, "F3": -0.63}, "work_function_eV": {"clean": 5.37, "with_it": 6.05}, "d_band_centre_of_the_bonded_atoms_when_clean_eV": -1.69, "largest_move_of_a_slab_atom_Å": 0.09, "wavenumbers_cm-1": "153i 83 129 174 195 274 283 338 1231", "structure_Å": "O1 0.00 0.00 3.24; P2 -0.19 0.00 1.77; F3 -2.42 0.00 1.72; Rh(s) 0.05 -1.39 0.08; Rh(s) 0.05 1.39 0.08; Rh(s) -2.68 -1.42 0.05; Rh(s) -2.68 1.41 0.05"}}, "run_times": ["a search for a fragment's poses with the learned potential PET-MAD (83 atoms): 439 s on 16 vCPUs (AMD EPYC).", "a search for a step's saddles with the learned potential PET-MAD (83 atoms): 842 s on 16 vCPUs (Intel Xeon).", "rev-vdW-DF2 search for a saddle and its ends in our DFT code, with the learned potential PET-MAD choosing the steps (83 atoms): 1,982 s on 16 vCPUs (Intel Xeon).", "rev-vdW-DF2 relaxation of a slab in our DFT code (80 atoms): 67 s on 16 vCPUs (Intel Xeon).", "rev-vdW-DF2 single point on a slab in our DFT code, with a search for lower electronic states, 3 runs (80 to 83 atoms): 36 to 509 s each on 16 vCPUs (AMD EPYC).", "r²SCAN+rVV10 single point on a slab in our DFT code, with a search for lower electronic states, 2 runs (80 to 83 atoms): 157 to 235 s each on 16 vCPUs (AMD EPYC).", "optB88-vdW single point on a slab in our DFT code, with a search for lower electronic states, 2 runs (80 to 83 atoms): 129 to 215 s each on 16 vCPUs (Intel Xeon).", "RPBE single point on a slab in our DFT code, with a search for lower electronic states, 2 runs (80 to 83 atoms): 107 to 153 s each on 16 vCPUs (Intel Xeon).", "searches for saddles and their ends with a learned potential, and not DFT (83 atoms): 18 s on one shared H100.", "rev-vdW-DF2 force constants of an adsorbate by finite differences in our DFT code (83 atoms): 1,067 s on 16 vCPUs (Intel Xeon)."]}